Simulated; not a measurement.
{"formula": "RuBr2F", "space_group": "Immm", "property": "magnetic ground state among collinear orders", "method": {"name": "r²SCAN+rVV10", "program": "dft", "known_error": "On oxides and halides that come out as metals without a U in our tests, it told rightly whether a magnet has a net moment or is an antiferromagnet in 25 of 44, and gave moments to 32 of 38 that have no magnetic order. Its competing phases and elements may have used any of our builds. Put on one zero, their energies agreed within 0.13 meV per atom in nine of ten, but about one magnetic run in fifty ended in another state."}, "notes": ["The moments are spins alone, and a site's is that within a sphere whose radius is about 0.4 of its atom's shortest bond. That holds only a third to three quarters of a 4d or 5d ion's spin.", "Without a U, r²SCAN+rVV10 can turn an insulating oxide or halide with moments into a metal.", "r²SCAN+rVV10 can give a metal moments that are too large, or that the real one lacks, and can choose the wrong order."], "caution": "Some of these results are doubtful; see the notes after them.", "values": {"magnetic_order": "ferromagnetic", "kind_of_order_is_decided_in_this_method": false, "net_moment_μB_per_formula_unit": 1.0, "magnetisation_T": 0.13, "site_moments_μB": {"Ru": 0.6, "F": 0.09}, "spin_polarisation_at_fermi_level_percent": -100, "whole_band_gap_of_the_insulating_spin_eV": 1.03, "list_of_orders": [{"order": "parallel spins", "energy_meV_per_magnetic_atom": 0}, {"order": "spins opposed in none of the Ru–Ru pairs at 3.68 Å, none at 3.97 Å and all at 6.51 Å", "energy_meV_per_magnetic_atom": 0.6}, {"order": "spins opposed in half of the Ru–Ru pairs at 3.68 Å, none at 3.97 Å and 1/4 at 6.51 Å", "energy_meV_per_magnetic_atom": 13.3}, {"order": "spins opposed in all of the Ru–Ru pairs at 3.68 Å, none at 3.97 Å and half at 6.51 Å", "energy_meV_per_magnetic_atom": 34}, {"order": "spins opposed in all of the Ru–Ru pairs at 3.68 Å, all at 3.97 Å and half at 6.51 Å", "energy_meV_per_magnetic_atom": 40}]}, "structure": {"cell": {"a": 3.676, "b": 3.971, "c": 11.855}, "sites": [["Ru", "2a", 0, 0, 0], ["Br", "4j", 0.5, 0, 0.1421], ["F", "2d", 0.5, 0, 0.5]], "relaxed_in": "r²SCAN+rVV10", "starting_structure": "a calculated one from the Alexandria database"}, "ground_state": {"method": "r²SCAN+rVV10", "program": "dft", "energy_above_hull_meV_per_atom": 37}, "notes_on_the_results": {"notes": ["By their coarse meshes of k-points, the list's energies can be several meV off.", "The polarisation is averaged over about 0.1 eV, and is negative since it favours the minority spin.", "The magnetic order is undecided, since the lowest states are too close to rank with confidence. One of them has opposed spins and no net moment, and the values are for another. The pairs that F bridges at over 140° are Ru–F–Ru at 3.97 Å (180°).", "This is the lowest state found from 11 collinear starts. The list's distances and energies, per Ru, are from rougher runs with fewer k-points, on the structure relaxed from parallel spins. With the two compared states relaxed and with the full k-points, the best other state lies 0.8 meV per Ru higher. The list leaves out further states, from +60 up.", "It is a half-metal, with its gap in the majority spin.", "The ground state leaves out spin–orbit coupling, which is strong on Ru, and can change or remove the moments, and with them the order and any gap."]}}